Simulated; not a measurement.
{"material": "amorphous SiO₂/largely crystalline HfO₂ with an oxide layer of Po, at 3.6×10¹⁴ cations/cm²", "family": "thinner and thicker dipole layers between amorphous silica and largely crystalline hafnia", "design": {"dopant": "Po", "codopant": null, "share": 50, "cations": 4}, "added_cations_1e14_per_cm2": {"Po": 3.63}, "method": "Learned potentials made this structure. NEP89 quenched the two films, and PET-MAD relaxed them, and then, with every mass set to 25 u, melted the middle of the stack at 5000 K, held it at 3200 K for 4.5 ps, cooled it to 1400 K in 9 ps and then to 100 K, and relaxed it. r²SCAN at 500 eV (PAW, Γ point, dipole correction) then relaxed it for up to 12 steps, towards 0.12 eV/Å. Atoms tagged 0 stayed where the potentials put them, and those tagged 2 moved as one body. The undoped stacks' and crystalline oxides' values were calculated beforehand in the DFT code, with the same PAW files. A threshold shift is the vacuum step of a blank, which is the same stack with a layer of HfO₂, less this stack's. The blank's layer has as many cations as this one. What HSE06 adds to the blank is taken from a blank with eight. No cell was tested for whether bonds still join the silica to the hafnia.", "check_against_measurements": "At this dose the method failed its check. With La, Al and Y, mean shifts from the blank were 0.165 V off, where predicting no shift gives 0.166, though the three came out in the measured order. From the stack with no layer, which wasn't the check's zero, they were 0.05 V off. The measured values were interpolated or scaled from other doses, and the other elements and quantities are unchecked at this one. No measured shift was compared for Po.", "limits": "There is no silicon channel, gate metal or fixed charge, and the layer was put at the interface by hand. The potentials have no explicit long-range electrostatics. PET-MAD's energies favour large dipoles more than r²SCAN's do, so it probably exaggerates differences between layers. The slab's free faces can set its gap. The melt's height is fixed by an assumed volume for each oxide, which the added thickness mostly repeats.", "note": "This is one small glass. Its step scatters from glass to glass by 0.6 to 1.2 V, depending on the layer, so only the mean of many is a prediction. A state's shares are as the DFT code divides it among the atoms, and another division would give other shares.", "zero_of_the_shifts": "The blank only adds HfO₂ to HfO₂, which should shift nothing, yet its vacuum step lies 0.21 ± 0.05 V from that of the stack with no layer, for an unknown cause. So the zero of these shifts is unsure by about that much, and those from the blank were mostly more negative than the measured ones.", "threshold_shift_of_all_cells_V": {"mean": -0.795, "standard_error": 0.072, "cells": 125, "mean_from_the_stack_with_no_layer": -0.567}, "r2SCAN": {"vacuum_step_hafnia_less_silica_eV": -1.619, "slab_gap_eV": 3.286, "highest_filled_state_shares": {"O": 0.91, "Si": 0.03, "Hf": 0.01, "Po": 0.04}, "lowest_empty_state_shares": {"O": 0.46, "Si": 0.0, "Hf": 0.1, "Po": 0.43}, "threshold_shift_V": 0.216, "largest_force_left_eV_per_angstrom": 0.61, "dopants": {"Po": {"effective_coordination_number": 3.66, "oxygen_bond_angstrom": 2.086, "share_of_its_oxygens_on_Si": 0.25, "share_of_its_oxygens_on_Hf": 0.81}}, "Si_O_Si_bridges": 44, "oxygens_on_one_Si": 8, "O_O_bonds": 0}, "structure_from_the_learned_potentials": {"cell_angstrom": [10.5, 10.5, 28.0], "elements": "O O O Si O Si Si Si Si O O O Si O O Si O O Si O Si O O Si O Si O Si O Si O O O O O Si O O Si O Si O O O O O O Si O O O O O O O Si O Si Si Si Si O Si O O O O O Si O O O O Hf O Hf Hf O O O O O O O O O Hf Hf O O O Hf O Hf O O O O Hf O Hf O O O Hf O Hf Hf O O O O Hf Hf Hf O Hf Hf O Hf O O O Hf Hf Hf O O O Hf O Hf O O O O O O O O Hf O O O O O O O O Po O Po Po Po O O", "tags": "101001111001011111000011000010001111110101010010000100011110101101010100221221221222211121211122222122112111212212211112111122121221112121111222111111111111", "positions_angstrom": [[2.554, 4.92, 10.328], [8.64, 5.703, 7.526], [2.465, 9.8, 8.983], [5.654, 4.928, 6.716], [6.681, 10.021, 8.825], [6.27, 1.057, 9.113], [2.634, 4.128, 11.746], [2.36, 8.056, 12.398], [1.43, 4.719, 9.194], [6.353, 4.644, 8.162], [8.553, 8.902, 7.407], [3.03, 2.565, 11.598], [1.719, 0.686, 8.507], [7.513, 1.07, 12.343], [7.214, 6.859, 16.912], [0.902, 0.11, 13.67], [5.253, 0.981, 10.395], [1.016, 1.02, 12.338], [2.967, 1.622, 5.938], [2.766, 3.223, 5.626], [8.082, 9.222, 8.905], [2.188, 3.916, 7.995], [6.478, 6.39, 11.312], [2.228, 1.212, 11.304], [8.873, 7.211, 5.378], [7.969, 4.474, 8.372], [9.904, 9.843, 5.366], [2.728, 4.519, 6.58], [1.056, 4.138, 12.36], [0.227, 0.651, 5.908], [0.451, 7.987, 6.748], [4.494, 1.259, 5.444], [9.352, 2.717, 11.648], [9.021, 9.783, 10.067], [8.18, 4.782, 9.888], [3.017, 8.321, 9.358], [1.487, 1.463, 9.873], [6.106, 3.809, 14.321], [8.563, 2.838, 5.985], [3.279, 10.454, 11.454], [8.208, 5.837, 5.955], [7.467, 1.969, 9.787], [2.876, 1.287, 7.532], [6.938, 3.686, 11.762], [8.455, 3.114, 7.598], [5.592, 3.574, 5.85], [1.97, 6.662, 13.09], [9.53, 8.482, 6.194], [0.432, 0.506, 7.523], [6.58, 5.996, 5.908], [1.726, 0.815, 5.245], [2.245, 7.967, 10.768], [4.114, 5.325, 6.842], [0.811, 6.047, 8.534], [7.326, 1.817, 5.569], [7.557, 5.149, 11.331], [7.356, 7.804, 9.458], [4.921, 10.465, 11.638], [6.053, 7.761, 10.407], [1.43, 6.865, 7.282], [7.803, 2.352, 11.337], [1.761, 5.754, 6.131], [10.169, 4.118, 11.497], [0.153, 4.074, 9.939], [8.563, 4.352, 5.299], [3.961, 8.126, 12.878], [5.712, 1.647, 7.683], [4.596, 7.894, 9.674], [5.797, 2.002, 6.112], [1.492, 9.168, 13.205], [2.737, 7.598, 7.912], [9.898, 2.016, 5.604], [8.308, 2.958, 20.941], [9.782, 9.958, 22.326], [6.925, 3.21, 16.715], [9.783, 2.958, 22.326], [1.944, 8.207, 21.223], [7.078, 8.294, 19.157], [0.578, 4.706, 22.693], [3.057, 6.457, 20.938], [9.074, 5.277, 12.048], [5.778, 6.459, 20.744], [8.636, 1.209, 22.754], [3.385, 4.708, 22.752], [8.306, 6.461, 20.942], [2.913, 4.756, 15.156], [7.941, 3.125, 18.437], [3.213, 8.424, 17.125], [0.577, 8.208, 22.696], [5.778, 6.545, 14.378], [5.777, 9.958, 20.745], [5.89, 10.048, 18.598], [2.296, 2.803, 17.237], [0.597, 6.356, 18.578], [0.531, 2.957, 20.738], [5.826, 1.207, 22.701], [3.06, 2.958, 20.938], [8.637, 8.21, 22.755], [4.531, 2.956, 22.328], [4.393, 2.227, 15.783], [7.195, 1.209, 21.23], [3.384, 1.208, 22.751], [0.666, 4.846, 16.887], [9.838, 7.68, 17.864], [7.196, 4.709, 21.228], [4.145, 0.24, 18.043], [6.074, 6.607, 18.599], [0.434, 9.812, 18.593], [0.528, 9.956, 20.739], [6.984, 4.76, 19.083], [0.529, 6.458, 20.739], [8.638, 4.71, 22.753], [5.143, 8.843, 14.373], [7.193, 8.209, 21.231], [1.947, 4.706, 21.223], [5.019, 5.343, 17.175], [3.042, 4.741, 17.04], [2.949, 0.966, 16.454], [9.61, 4.335, 18.915], [4.528, 9.957, 22.329], [8.614, 5.011, 15.403], [5.124, 0.179, 13.232], [1.9, 4.673, 19.095], [6.564, 5.284, 15.67], [1.945, 1.208, 21.222], [9.782, 6.458, 22.326], [1.598, 8.178, 19.141], [5.826, 4.707, 22.698], [1.163, 1.158, 19.045], [4.529, 6.456, 22.328], [5.781, 2.957, 20.744], [3.7, 6.078, 13.936], [7.227, 9.089, 14.093], [3.818, 7.533, 15.482], [3.384, 8.208, 22.75], [4.691, 8.106, 18.397], [0.577, 1.209, 22.694], [9.24, 10.173, 17.63], [6.662, 9.656, 16.744], [7.128, 1.282, 19.037], [0.692, 3.082, 18.57], [3.056, 9.958, 20.939], [8.306, 9.959, 20.942], [5.825, 8.208, 22.703], [1.718, 9.811, 17.063], [2.283, 6.606, 17.386], [3.871, 4.749, 12.516], [5.968, 9.12, 11.401], [9.649, 2.596, 17.078], [10.187, 3.819, 15.47], [4.047, 9.921, 15.638], [8.392, 9.699, 12.476], [8.448, 8.654, 16.483], [6.205, 1.999, 15.086], [1.6, 0.874, 14.897], [9.775, 10.374, 13.928]]}, "structure_after_r2SCAN": {"cell_angstrom": [10.5, 10.5, 28.0], "elements": "O O O Si O Si Si Si Si O O O Si O O Si O O Si O Si O O Si O Si O Si O Si O O O O O Si O O Si O Si O O O O O O Si O O O O O O O Si O Si Si Si Si O Si O O O O O Si O O O O Hf O Hf Hf O O O O O O O O O Hf Hf O O O Hf O Hf O O O O Hf O Hf O O O Hf O Hf Hf O O O O Hf Hf Hf O Hf Hf O Hf O O O Hf Hf Hf O O O Hf O Hf O O O O O O O O Hf O O O O O O O O Po O Po Po Po O O", "tags": "101001111001011111000011000010001111110101010010000100011110101101010100221221221222211121211122222122112111212212211112111122121221112121111222111111111111", "positions_angstrom": [[2.525, 4.896, 10.329], [8.64, 5.703, 7.526], [2.429, 9.787, 9.004], [5.654, 4.928, 6.716], [6.681, 10.021, 8.825], [6.253, 1.058, 9.106], [2.591, 4.144, 11.767], [2.279, 7.965, 12.372], [1.41, 4.705, 9.187], [6.353, 4.644, 8.162], [8.553, 8.902, 7.407], [3.038, 2.585, 11.652], [1.719, 0.686, 8.507], [7.467, 1.052, 12.317], [7.07, 6.174, 16.908], [0.715, -0.003, 13.514], [5.184, 0.954, 10.333], [1.002, 1.076, 12.349], [2.967, 1.622, 5.938], [2.766, 3.223, 5.626], [8.082, 9.222, 8.905], [2.188, 3.916, 7.995], [6.477, 6.401, 11.314], [2.216, 1.25, 11.311], [8.873, 7.211, 5.378], [7.969, 4.474, 8.372], [9.904, 9.843, 5.366], [2.728, 4.519, 6.58], [1.015, 4.116, 12.346], [0.227, 0.651, 5.908], [0.451, 7.987, 6.748], [4.494, 1.259, 5.444], [9.31, 2.724, 11.655], [8.983, 9.77, 10.109], [8.138, 4.738, 9.9], [3.005, 8.306, 9.349], [1.506, 1.494, 9.865], [5.346, 3.411, 14.324], [8.563, 2.838, 5.985], [3.222, 10.46, 11.443], [8.208, 5.837, 5.955], [7.408, 1.988, 9.817], [2.876, 1.287, 7.532], [6.918, 3.709, 11.843], [8.455, 3.114, 7.598], [5.592, 3.574, 5.85], [1.802, 6.65, 13.167], [9.53, 8.482, 6.194], [0.432, 0.506, 7.523], [6.58, 5.996, 5.908], [1.726, 0.815, 5.245], [2.255, 7.868, 10.742], [4.114, 5.325, 6.842], [0.811, 6.047, 8.534], [7.326, 1.817, 5.569], [7.543, 5.148, 11.34], [7.347, 7.808, 9.46], [4.86, 10.466, 11.585], [6.026, 7.739, 10.38], [1.43, 6.865, 7.282], [7.756, 2.36, 11.371], [1.761, 5.754, 6.131], [10.135, 4.117, 11.485], [0.121, 4.072, 9.926], [8.563, 4.352, 5.299], [3.843, 8.074, 12.951], [5.712, 1.647, 7.683], [4.584, 7.863, 9.635], [5.797, 2.002, 6.112], [1.316, 9.113, 12.977], [2.737, 7.598, 7.912], [9.898, 2.016, 5.604], [7.916, 2.337, 20.856], [9.39, 9.336, 22.241], [6.595, 2.819, 16.606], [9.392, 2.336, 22.241], [1.552, 7.586, 21.138], [6.797, 7.702, 19.046], [0.186, 4.084, 22.608], [2.666, 5.836, 20.853], [9.061, 5.296, 12.024], [5.386, 5.838, 20.659], [8.244, 0.587, 22.669], [2.993, 4.086, 22.667], [7.914, 5.839, 20.857], [2.563, 4.514, 15.138], [7.464, 2.504, 18.331], [2.828, 7.894, 17.409], [0.185, 7.587, 22.611], [5.484, 6.292, 14.502], [5.385, 9.336, 20.66], [5.554, 9.356, 18.528], [1.579, 2.345, 16.954], [0.343, 5.794, 18.433], [0.139, 2.335, 20.653], [5.434, 0.586, 22.616], [2.668, 2.336, 20.852], [8.245, 7.588, 22.67], [4.139, 2.335, 22.243], [3.916, 2.106, 16.337], [6.803, 0.587, 21.145], [2.992, 0.587, 22.666], [0.04, 4.499, 16.807], [9.607, 7.228, 17.787], [6.804, 4.087, 21.143], [3.706, -0.624, 17.922], [5.776, 5.964, 18.5], [0.018, 9.229, 18.47], [0.136, 9.335, 20.654], [6.538, 4.13, 19.038], [0.137, 5.837, 20.654], [8.246, 4.089, 22.668], [5.0, 8.773, 14.47], [6.801, 7.588, 21.146], [1.555, 4.085, 21.138], [4.721, 4.898, 17.046], [2.816, 4.052, 16.916], [2.487, 0.516, 16.503], [9.101, 3.585, 18.894], [4.136, 9.336, 22.244], [8.246, 4.348, 15.013], [5.127, 0.2, 13.15], [1.477, 4.03, 18.993], [6.285, 4.781, 15.504], [1.554, 0.587, 21.137], [9.39, 5.837, 22.24], [1.283, 7.652, 19.048], [5.434, 4.085, 22.613], [0.858, 0.574, 18.889], [4.137, 5.835, 22.243], [5.389, 2.335, 20.659], [3.412, 5.999, 14.124], [7.049, 8.982, 14.053], [3.526, 7.66, 15.576], [2.992, 7.586, 22.665], [4.384, 7.459, 18.531], [0.185, 0.587, 22.608], [8.779, 9.619, 17.568], [6.177, 8.902, 16.593], [6.674, 0.633, 18.918], [0.213, 2.494, 18.507], [2.664, 9.336, 20.854], [7.914, 9.337, 20.857], [5.433, 7.586, 22.618], [1.333, 9.269, 16.938], [2.092, 5.98, 17.414], [3.752, 4.872, 12.567], [5.883, 9.107, 11.356], [9.232, 2.022, 16.93], [9.85, 3.271, 15.434], [4.026, 10.318, 15.331], [8.177, 9.633, 12.37], [8.079, 8.042, 16.424], [5.49, 1.613, 15.141], [1.306, 0.558, 14.888], [9.597, 10.322, 13.692]]}, "run_times": ["melt and quench of 2 cells with the learned potential PET-MAD, 64 runs (156 atoms): 1,996 to 5,693 s each on 4 vCPUs (AMD EPYC, Intel Xeon).", "r²SCAN relaxation, 128 runs (156 atoms): 351 to 2,498 s each on 16 vCPUs (AMD EPYC, Intel Xeon).", "HSE06 single point, 4 runs (156 atoms): 860 to 1,402 s each on 16 vCPUs (AMD EPYC, Intel Xeon)."]}